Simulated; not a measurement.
{"formula": "Gd3NCl6", "space_group": "P-1", "property": "lattice thermal conductivity", "of": {"temperature_K": 300}, "method": {"name": "the phonons' Boltzmann equation with three-phonon, four-phonon and isotope scattering but none by spins, and wave-like tunnelling between branches, on forces from r²SCAN", "program": "The DFT code, phono3py 4.13 and FourPhonon 1.3, with our own scripts for the force constants", "known_error": "In our test of r²SCAN near 300 K on 7 crystals with such strongly damped phonons, it was typically a factor of 1.4 from the measured value, and mostly too low. None of those was a metal or a magnet, or held hydrogen."}, "notes": ["The crystal is taken as perfectly ordered, and any mixing of its elements on one kind of site, as in a solid solution, would usually lower the conductivity, and greatly if their masses differ widely.", "The conductivity is a mean over directions, for the perfect lattice as it is at 0 K, whether or not that survives to this temperature.", "The force constants were fitted to the forces in 142 randomly displaced supercells, with Born charges found by perturbation theory with PBEsol, on the crystal as relaxed in that.", "The forces are those of the antiferromagnetic state that was calculated, at 0 K. Heat that the spins carry is left out, and so is their scattering of phonons. That scattering would lower the lattice's part, above all where the spins are disordered. In our test at 300 K, MnF₂, MnO and MnTe, and NiO and Fe₂O₃ with a U, came out at 0.7 to 1.4 times their measured conductivities, but Cr₂O₃ at 3.4 times.", "The strongest bonds set the cubic forces' share, which says little of a loosely held atom.", "The carriers' medians are weighted by the heat that each mode carries, and that of the free path needn't be the product of the other two. These medians follow whichever modes still carry the heat, so more scattering can raise them.", "Branches are counted from the lowest at each wavevector.", "The phonons' mesh has 315 wavevectors, and a listed mode's share of the heat is that of all its equivalent wavevectors together. The modes nearest Γ also stand for the longer waves that the mesh misses, so their shares, and those of the lowest frequencies, depend on the mesh. The four-phonon rates are sampled at random, so the lifetime and share of a mode that is scattered mostly that way can be far off.", "Tunnelling between branches is in the conductivity, and is left out of the shares of the heat and of the medians.", "An element's sites are numbered in the order in which the structure lists them.", "The heat capacity and the diffusivity too are the vibrations' alone.", "Wavevectors q are in the reciprocal axes of the conventional cell.", "The remaining notes are on the crystal's structure and ground state.", "The gap of a halide in r²SCAN is typically 25 to 35% too narrow, by our tests.", "r²SCAN can choose the wrong magnetic order, or give one to a crystal that really has none."], "caution": "Some of these results are doubtful; see the notes after them.", "structure": {"cell": {"a": 7.13, "b": 8.183, "c": 9.791, "alpha": 75.6, "beta": 70.98, "gamma": 65.33}, "sites": [["Gd", "2i", 0.2597, 0.0829, 0.1254], ["Gd", "2i", 0.2822, 0.0676, 0.7232], ["Gd", "2i", 0.4108, 0.4114, 0.8152], ["N", "2i", 0.408, 0.1308, 0.8789], ["Cl", "1a", 0, 0, 0], ["Cl", "1c", 0, 0.5, 0], ["Cl", "2i", 0.1653, 0.7618, 0.2886], ["Cl", "2i", 0.1764, 0.7795, 0.7042], ["Cl", "2i", 0.2859, 0.3938, 0.5916], ["Cl", "2i", 0.3017, 0.0818, 0.4096], ["Cl", "2i", 0.4685, 0.3217, 0.1044]], "relaxed_in": "r²SCAN", "starting_structure": "a calculated one from the Materials Project"}, "values": {"conductivity_W_per_m_K": 0.61, "conductivity_by_axis_W_per_m_K": {"a": 0.67, "b": 0.65, "c": 0.57}, "principal_conductivities_W_per_m_K": [0.53, 0.62, 0.68], "isotopically_pure_conductivity_W_per_m_K": 0.61, "conductivity_in_100_nm_grains_W_per_m_K": 0.55, "conductivity_by_axis_within_one_100_nm_grain_W_per_m_K": {"a": 0.6, "b": 0.59, "c": 0.5}, "frequency_below_which_heat_is_carried_in_100_nm_grains_cm-1": {"50%": 31, "90%": 239}, "percent_of_heat_by_the_lowest_three_branches_in_100_nm_grains": 63, "lattice_thermal_diffusivity_mm2_per_s": 0.39, "isochoric_heat_capacity_MJ_per_m3_K": 1.57, "heat_carriers": {"median_free_path_nm": 12, "median_speed_km_per_s": 1.8, "median_lifetime_ps": 5.6, "percent_of_heat_capacity_that_carries_half_the_heat": 0.4}, "frequency_below_which_heat_is_carried_cm-1": {"50%": 26, "90%": 214}, "percent_of_heat_by_frequency_cm-1": {"0 to 100": 80, "100 to 200": 9, "200 to 300": 3, "300 to 400": 0, "400 to 500": 1, "500 to 600": 6}, "percent_of_heat_by_branch": {"1": 22, "2": 27, "3": 20, "4": 2, "5": 1, "6": 1, "7 to 60": 26}, "modes_that_carry_the_most_heat": [{"branch": 3, "at": "q = (0, 0, 1/5)", "equivalent_wavevectors": 2, "frequency_cm-1": 24, "speed_km_per_s": 2.9, "lifetime_ps": 12, "percent_of_heat": 3.2}, {"branch": 2, "at": "q = (1/9, 0, 0)", "equivalent_wavevectors": 2, "frequency_cm-1": 12, "speed_km_per_s": 2.0, "lifetime_ps": 33, "percent_of_heat": 3.1}, {"branch": 1, "at": "q = (0, 0, 1/5)", "equivalent_wavevectors": 2, "frequency_cm-1": 13, "speed_km_per_s": 1.8, "lifetime_ps": 33, "percent_of_heat": 3.1}, {"branch": 3, "at": "q = (1/9, 0, 0)", "equivalent_wavevectors": 2, "frequency_cm-1": 24, "speed_km_per_s": 3.9, "lifetime_ps": 8.6, "percent_of_heat": 2.9}, {"branch": 2, "at": "q = (1/9, 1/7, 1/5)", "equivalent_wavevectors": 2, "frequency_cm-1": 18, "speed_km_per_s": 2.1, "lifetime_ps": 23, "percent_of_heat": 2.9}, {"branch": 3, "at": "q = (0, 1/7, 0)", "equivalent_wavevectors": 2, "frequency_cm-1": 24, "speed_km_per_s": 3.6, "lifetime_ps": 8.3, "percent_of_heat": 2.7}, {"branch": 1, "at": "q = (1/9, 1/7, 0)", "equivalent_wavevectors": 2, "frequency_cm-1": 13, "speed_km_per_s": 1.9, "lifetime_ps": 28, "percent_of_heat": 2.4}, {"branch": 2, "at": "q = (0, 0, 1/5)", "equivalent_wavevectors": 2, "frequency_cm-1": 14, "speed_km_per_s": 1.9, "lifetime_ps": 22, "percent_of_heat": 2.3}], "heat_capacity_weighted_anharmonic_linewidth_percent_of_frequency": 6.8, "cubic_forces_at_classical_thermal_displacements_percent_of_harmonic": 17, "four_phonon_percent_of_heat_carrying_phonons_scattering": 17, "tunnelling_percent_of_conductivity": 39}, "ground_state": {"method": "r²SCAN", "program": "dft", "energy_above_hull_meV_per_atom": 0, "magnetic_order": "antiferromagnetic", "kind_of_order_is_decided_in_this_method": false}, "notes_on_the_results": {"notes": ["The direction of the lowest principal value lies 14° from the normal to a and b.", "The conductivity would be 15% higher without four-phonon scattering, and unchanged in the relaxation-time approximation.", "Our own correction for the longest sound waves, which phono3py's mesh samples poorly, gives 11% of the conductivity.", "The grains' walls are taken to scatter every phonon. The conductivity in grains includes 0.24 W/(m K) of tunnelling, which was calculated again with the walls' scattering added to the modes' widths. The values by axis within one grain include tunnelling.", "Tunnelling isn't calculated again for the mean values without four-phonon scattering and with one isotope of each element, but is held at 0.24 W/(m K).", "By the fitted force constants, the lowest optical mode at Γ is 43 cm⁻¹, with 90% of its kinetic energy on Cl (41% on Cl2 and 33% on Cl7); and the lowest mode of the waves that double the cell, at q = (1/2, 0, 1/2), is 13 cm⁻¹, with 76% of its kinetic energy on Cl (31% on Cl7 and 27% on Cl2) and 24% on Gd (17% on Gd2). Under 40 cm⁻¹ the fit can be off by tens of cm⁻¹, and can hide a weak instability. A mode can be low because its atoms are heavy, so these shares needn't show which atom is held most loosely.", "At 300 K its phonons are strongly damped. Heat then also shifts their frequencies, which is left out, and can change the value by a third or more.", "In its harmonic spectrum, by frozen waves, a mode at Γ or on the zone's boundary is too soft, beside the calculation's noise, to be sure of its frequency or that it's real.", "The remaining notes are on the crystal's structure and ground state.", "The magnetic order is undecided, since the lowest states are too close to rank with confidence."]}, "run_times": {"this_property": ["Drawing of randomly displaced supercells: 3 s on 4 vCPUs (AMD EPYC).", "r²SCAN single point, 146 runs (spin-polarised): from 17 s (60 atoms, 2 k-points) to 1.9 min (100 atoms, 6 k-points) on 16 vCPUs (AMD EPYC), summing to 93 min.", "PBEsol single point (20 atoms, 24 k-points, spin-polarised): 38 s on 4 vCPUs (AMD EPYC).", "PBEsol single point (20 atoms, 90 k-points, spin-polarised): 42 s on 16 vCPUs (AMD EPYC).", "PBEsol relaxation (20 atoms, 24 k-points, spin-polarised, 7 steps): 33 s on 16 vCPUs (AMD EPYC).", "PBEsol single point with band energies, 2 runs (20 atoms, 90 k-points, spin-polarised): 75 s (bands at 32 k-points) and 83 s (bands at 92 k-points) on 16 vCPUs (AMD EPYC).", "PBEsol DFPT permittivity and Born charges with their ground state (20 atoms, 48 k-points, further k-points of its own for the field's response, spin-polarised): 3.5 min on 16 vCPUs (AMD EPYC).", "phono3py and FourPhonon, phonon Boltzmann transport with three-phonon scattering and randomly sampled four-phonon processes, after a fit of force constants to given forces (20 atoms, 315 three-phonon q-points): 18 min on 16 vCPUs (AMD EPYC).", "Together these used 32 vCPU-hours."]}}